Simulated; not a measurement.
{"formula": "Cs4AcU3Se8", "space_group": "R-3m", "property": "orbital make-up of the electronic states", "method": {"name": "r²SCAN+rVV10, with Löwdin's projections of the states", "program": "our DFT code", "known_error": "In our tests on 61 crystals, our DFT code and VASP agreed within 0.05 eV on a centre and 1 point on a share nine times in ten, but another choice of orbitals often changes a share by 10 to 60% of itself, and typically moves a centre by 0.1 eV, or by 0.3 for an early metal's d and 0.7 for a metal's p."}, "notes": ["Our DFT code projects the states on free atoms' orbitals, made orthogonal by Löwdin's method, and our own script averages over energy, so counts and shares are approximate.", "A shell's centre is the mean energy of the middle 80% of its filled states, over all its element's atoms, and its marks are the means around their 10% and 90% points. Its count includes its share of the bonds, so a formally empty shell has one too.", "Energies are from the valence-band top, and states are counted down to −12 eV, or −17 for Cs 5p, Ac 6d, U 6d and Se 4p. A shell may have gaps between its marks, so its centre is a mean and needn't be a level. Weight in a distant band can pull a mark far out, and the centre too.", "In reality the 5f states of U are much changed by spin–orbit coupling and by correlation, which are left out, so their figures are only a rough guide.", "The shares of the highest filled and the lowest empty state are means over any states that are degenerate with them. Those within 0.3 eV can differ, since a flatter band nearby can outweigh that state.", "The rest of the states lies in shells that aren't named, such as most elements' outer s, or in no orbital, as between the atoms. Most metals' empty p shells aren't projected on, so their neighbours' counts and shares take in part of that weight.", "The empty d shell of Cs isn't projected on, so the other atoms' shares take in part of that weight.", "The d shells of Ac and U are wide enough to take in part of the neighbours' states, so their weight in the filled states can be too high.", "The f shell of Ac is empty in the free atom, so its count is mixed in from other states, and its weight in the filled states depends much on the projection.", "These states are calculated without spin–orbit coupling, which would split Cs 5p and Se 4p.", "The remaining notes are on the crystal's structure and ground state.", "A partly filled 5f shell has several states in r²SCAN, and a calculation can end in one that is up to 0.1 eV per atom above the lowest, with another gap and another ranking of the magnetic orders.", "The ground state's moments on uranium are the spins alone, without the orbital moments that spin–orbit coupling brings. The real moments on uranium, and their order, may be quite different, or they may vanish.", "r²SCAN puts the filled 5f levels of uranium too high and the empty ones too low, so the real gap may be much wider than r²SCAN's.", "r²SCAN+rVV10 can choose the wrong magnetic order, or give one to a crystal that really has none."], "caution": "The crystal's structure or ground state is in some doubt; see the notes after the results.", "structure": {"cell": {"a": 8.842, "c": 25.027}, "sites": [["Cs", "3a", 0, 0, 0], ["Cs", "9e", 0.5, 0, 0], ["Ac", "3b", 0, 0, 0.5], ["U", "9d", 0.5, 0, 0.5], ["Se", "6c", 0, 0, 0.2299], ["Se", "18h", 0.1612, 0.8388, 0.1019]], "relaxed_in": "r²SCAN+rVV10", "starting_structure": "a calculated one from the Alexandria database"}, "values": {"filled_shells": {"Cs 5p": {"electrons_per_atom": 6.0, "centre_eV": -10.13, "lower_mark_eV": -10.5, "upper_mark_eV": -9.8}, "Ac 6d": {"electrons_per_atom": 1.8, "centre_eV": null, "lower_mark_eV": null, "upper_mark_eV": -2.7}, "Ac 5f": {"electrons_per_atom": 0.4, "centre_eV": -3.14, "lower_mark_eV": -4.7, "upper_mark_eV": -2.5}, "U 6d": {"electrons_per_atom": 1.9, "centre_eV": null, "lower_mark_eV": null, "upper_mark_eV": -2.9}, "U 5f": {"electrons_per_atom": 3.2, "centre_eV": -0.31, "lower_mark_eV": -1.9, "upper_mark_eV": -0.1}, "Se 4p": {"electrons_per_atom": 4.8, "centre_eV": -3.35, "lower_mark_eV": -4.4, "upper_mark_eV": -2.6}}, "shares_within_0.3_eV_of_the_valence_band_top_percent": {"U 5f": 93, "Se 4p": 3, "U 6d": 2, "the rest": 1}, "shares_within_0.3_eV_of_the_conduction_band_bottom_percent": {"U 6d": 47, "Ac 6d": 13, "U 5f": 9, "Se 4p": 7, "the rest": 23}, "shares_of_the_highest_filled_state_percent": {"U 5f": 91, "Se 4p": 8}, "shares_of_the_lowest_empty_state_percent": {"U 6d": 57, "Ac 6d": 12, "Se 4p": 6, "the rest": 25}, "other_spins_edge_below_the_valence_band_top_eV": 2.38, "other_spins_edge_above_the_conduction_band_bottom_eV": 0.27, "top_and_bottom_have_opposite_spins": false}, "ground_state": {"method": "r²SCAN+rVV10", "program": "our DFT code", "energy_above_hull_meV_per_atom": 9, "magnetic_order": "ferromagnetic", "kind_of_order_is_decided_in_this_method": false}, "notes_on_the_results": {"notes": ["Part of Ac 6d lies far down, among the s bands, which pull its lower mark down to −13.5 eV, and can pull its centre too, which comes out at −4.81 eV, so neither is given as a value.", "Part of U 6d lies far down, among the s bands, which pull its lower mark down to −13.4 eV, and can pull its centre too, which comes out at −4.76 eV, so neither is given as a value.", "The highest energy at which Cs 5p holds most of the states is −9.78 eV, and the next band begins 4.80 eV above that.", "The remaining notes are on the crystal's structure and ground state.", "The magnetic order is undecided, since the lowest states are too close to rank with confidence."]}, "run_times": {"this_property": ["Our DFT code, r²SCAN+rVV10 single point with density of states (16 atoms, 5×5×5 k-mesh, 8×8×8 k-mesh for the density of states, spin-polarised): 8.1 min on 16 vCPUs (Intel Xeon)."]}}